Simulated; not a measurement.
{"formula": "Li3N", "space_group": "P6/mmm", "property": "the elastic constants, and the bulk, shear and Young's moduli", "method": {"name": "small strains, starting from the crystal as relaxed in RPBE", "program": "our DFT code", "run_in": "RPBE", "as_run": ["Our DFT code strained the relaxed crystal, in RPBE."], "in_general": "The cell is strained slightly along each independent direction, its atoms are relaxed, and the elastic constants are read from the stresses, in the ground state's own method and magnetic order. The moduli are Hill's means for a dense polycrystal at 0 K. They say how a perfect crystal gives at first, and nothing of when it yields or breaks. Our DFT code, VASP or ABINIT gives the forces and stresses, and our own scripts fit the constants to them. Outside our DFT code they also relax the atoms, and they correct VASP's stress for its cutoff."}, "notes": ["Our DFT code strained the relaxed crystal, in RPBE."], "caution": "Some of these results are doubtful; see the notes after them.", "structure": {"cell": {"a": 3.685, "c": 3.909}, "sites": [["Li", "1a", 0, 0, 0], ["Li", "2d", "1/3", "2/3", 0.5], ["N", "1b", 0, 0, 0.5]], "relaxed_in": "RPBE", "starting_structure": "a measured one from the Crystallography Open Database"}, "values": {"bulk_modulus_in_GPa": null, "shear_modulus_in_GPa": null, "Young's_modulus_in_GPa": null}, "notes_on_the_results": {"notes": ["Stiffness: no reliable result. Two cells with opposite strains lie on average 0.13 meV per atom lower than they would if their stress were linear in the strain, so the stresses give no reliable elastic constants. That happens where the atoms are about to shift off their places, and any strain of that kind tips them.", "A linear fit to the stresses all the same gives, in GPa, C₁₁ = 99.2, C₁₂ = 31.1, C₁₃ = 6.6, C₃₃ = 134, C₄₄ = 15.1 (atoms relaxed under strains of about 1%, x along a and y in the plane of a and b). Hill's mean of those gives a bulk modulus of 46.7 GPa and a shear modulus of 28.0 GPa. These numbers may be far off, and don't count as results."]}, "run_times": {"this_calculation": ["Our DFT code, RPBE relaxation in a fixed cell for the elastic constants, 5 runs (4 atoms, 11×11×11 k-mesh): from 1 s (1 step) to 44 s (15 steps) on 4 vCPUs (Intel Xeon), summing to 83 s.", "Our DFT code, RPBE single point for the elastic constants (4 atoms, 11×11×11 k-mesh): 2 s on 4 vCPUs (Intel Xeon).", "Together these used 5.7 vCPU-minutes."]}}